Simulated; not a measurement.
{"formula": "Zr4Pd2O", "space_group": "Fd-3m", "property": "electric field gradients and quadrupole couplings", "method": {"name": "r²SCAN", "program": "dft", "known_error": "In our tests on 74 crystals, none a known magnet or with a U, 83 quadrupole couplings lay typically 10% from the measured ones, but small ones can be far off, and in four salts with nearly degenerate d orbitals Fe's Mössbauer splittings were mostly 1.6 to 3 times too large."}, "notes": ["The gradients are for atoms at rest. Vzz is the tensor's principal value of largest size. A coupling is the size of eQVzz/h, for the isotope's tabulated quadrupole moment Q (Stone, IAEA, INDC(NDS)-0833, 2021). A site's number counts its element's sites in the structure's order.", "The gradients are those of the magnetic state, whose order, uneven filling of the orbitals or slight distortion can give a site a gradient or an asymmetry that the structure's symmetry forbids. Where it makes a site's atoms differ, the largest is given. An NQR line leaves out the hyperfine field of that order, which would split it."], "caution": "Some of these results are doubtful; see the notes after them.", "values": {"sites": {"Zr1": {"Vzz_1e21_V_per_m2": 0.05, "asymmetry": 0.0, "isotope": "91Zr", "quadrupole_coupling_size_MHz": 0.198, "highest_NQR_line_MHz": 0.059}, "Zr2": {"Vzz_1e21_V_per_m2": -4.52, "asymmetry": 0.4, "isotope": "91Zr", "quadrupole_coupling_size_MHz": 19.2, "highest_NQR_line_MHz": 5.6}, "Pd": {"Vzz_1e21_V_per_m2": null}, "O": {"Vzz_1e21_V_per_m2": 0.61, "asymmetry": 0.0, "Vzz_axis": "along ⟨111⟩", "isotope": "17O", "quadrupole_coupling_size_MHz": 0.379, "highest_NQR_line_MHz": 0.114}}}, "structure": {"origin_choice": 2, "cell": {"a": 12.502}, "sites": [["Zr", "16c", 0, 0, 0], ["Zr", "48f", 0.4435, 0.125, 0.125], ["Pd", "32e", 0.2156, 0.2156, 0.2156], ["O", "16d", 0.5, 0.5, 0.5]], "relaxed_in": "r²SCAN", "starting_structure": "a measured one from the Crystallography Open Database"}, "ground_state": {"method": "r²SCAN", "program": "dft", "energy_above_hull_meV_per_atom": 3, "magnetic_order": "ferromagnetic", "kind_of_order_is_decided_in_this_method": false}, "notes_on_the_results": {"notes": ["In 10²¹ V/m², Vzz comes out as +4.97 (asymmetry 0.00) at Pd. That isn't given as a value, since it's what is left of large parts that cancel, on which our codes have disagreed.", "Among the atoms of O, Vzz lies along 4 different directions.", "By Löwdin's projections, O's p orbital along the axis of Vzz holds 1.64 electrons, and the two across it 1.65 each on average. These counts move charge from anions to cations, so they compare only between sites with like neighbours, and to about 0.03 electron. In our tests an imbalance of under 0.2 electron followed the gradient poorly.", "At Zr1 and Zr2, a coarser mesh of k-points may change the gradient by up to a quarter, or by 0.04 × 10²¹ V/m² where it is small.", "The remaining notes are on the crystal's structure and ground state.", "The magnetic order is undecided, since the lowest states are too close to rank with confidence. DFT often gives a metal weak moments that the real one lacks, so this one's may not be real."]}, "run_times": {"this_property": ["r²SCAN single point with electric field gradients, 2 runs (28 atoms, spin-polarised): 29 s (5×5×5 k-mesh) and 43 s (6×6×6 k-mesh) on 16 vCPUs (AMD EPYC).", "r²SCAN single point (28 atoms, 6×6×6 k-mesh, spin-polarised): 63 s on 16 vCPUs (AMD EPYC).", "Together these used 36 vCPU-minutes."]}}